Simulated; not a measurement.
{"formula": "MgAgSb", "space_group": "I-4c2", "property": "point defect", "of": {"defect": "Sb vacancy"}, "method": {"name": "r²SCAN supercell at one k-point, searched from several starting structures in PBEsol, corrected for its size, and set against HSE06's band edges", "program": "VASP 6.6.1, with our DFT code for the band edges and the permittivity, and pydefect 0.10.1 for the correction", "known_error": "Seven anion vacancies' levels were 0.6 eV from measured ones on average; formation energies were 0.5 eV off for Schottky and Frenkel pairs, nearly all in halides, and a like calculation of neutral oxygen vacancies was 0.8 eV off."}, "notes": ["Charges from +3 to +1 were calculated, in a supercell of 96 atoms whose images lie 13.0 Å apart. There, at one mean-value k-point, away from Γ, VASP relaxed five defect structures with PBEsol, and then, with r²SCAN, the best at each charge that the defect held. A relaxation stops, often at its first step in the second functional, once it is predicted to gain under 4 meV more in the first or 8 meV in the second, and that gain is counted. One that runs out of steps may have up to 50 meV left. The size correction (after Kumagai and Oba) uses a static permittivity of 31 to 32 by axis."], "caution": "Some of these results are doubtful; see the notes after them.", "structure": {"cell": {"a": 9.221, "c": 12.653}, "sites": [["Mg", "16i", 0.0276, 0.2809, 0.1133], ["Ag", "4a", 0, 0, 0.25], ["Ag", "4b", 0, 0, 0], ["Ag", "8e", 0.2801, 0.2801, 0.25], ["Sb", "16i", 0.0267, 0.2661, 0.3832]], "relaxed_in": "r²SCAN", "starting_structure": "a measured one from the Crystallography Open Database"}, "values": {"host_band_gap_eV": 0.3, "stable_charges": [1, 0], "further_charges_may_be_stable": true, "transition_levels": [{"charges": "+1/0", "above_valence_band_eV": 0.29, "below_conduction_band_eV": 0.0, "kind": "shallow donor"}], "formation_energy_with_fermi_level_at_valence_band_top_eV": {"+1": 1.5, "0": 1.79}, "formation_energy_with_fermi_level_in_mid_gap_eV": 1.65, "growth_for_these_energies": {"favours_the_defect": "most", "chemical_potentials_from_elements_at_0_K_eV": {"Sb": 0.0}, "in_equilibrium_with": ["the phases into which the crystal would decompose, in its place", "elemental Sb"]}}, "ground_state": {"method": "r²SCAN", "program": "our DFT code", "energy_above_hull_meV_per_atom": 23, "magnetic_order": "none"}, "notes_on_the_results": {"notes": ["Aligned by the mean electrostatic potential, HSE06's valence-band top lies 0.17 eV below r²SCAN's, and its conduction-band bottom 0.10 eV below r²SCAN's, whose gap is 0.22 eV with the supercell's settings. These values leave out spin–orbit coupling, which hardly changes the ground state's gap. Unless it is said below, a deep level stays put while those edges move, so its depth changes by that edge's shift.", "The level (+1/0) is shallow: no supercell had that charge, and a hydrogen-like model with a calculated band mass of 0.27 free-electron masses binds it by under 0.01 eV.", "At a charge of +1, its 4 nearest Ag (at first 2.86 to 2.99 Å away) move by 0.1 to 0.4 Å inwards, and its 5 nearest Mg (at first 2.96 to 3.42 Å away) move about 0.05 Å outwards.", "These energies put the crystal 23 meV per atom above its competing phases of other formulas, which is within the functional's error, so it is taken as level with them, which narrows the chemical potentials' range or fixes them.", "No run was made at a charge of 0, so a deeper state there isn't ruled out. No run was made at a negative charge, since the search stops where PBEsol shows no level of the defect's own for more electrons, so such a state isn't ruled out.", "Another form of this crystal is 3 meV per atom lower, so this one may be unstable to a distortion that this supercell can't hold.", "The remaining notes are on the crystal's structure and ground state.", "In r²SCAN, a gap as narrow as this crystal's is often half the real one, or less."]}, "run_times": {"this_property": ["Our DFT code, r²SCAN single point (24 atoms, 16 k-points): 24 s on 4 vCPUs (Intel Xeon).", "Our DFT code, HSE06 single point with band energies, 3 runs (24 atoms, 3×3×3 k-mesh): from 3.2 min (bands at 4 k-points) to 5.4 min (bands at 10 k-points) on 32 vCPUs (Intel Xeon), summing to 14 min.", "Our DFT code, r²SCAN single point with band energies (24 atoms, 75 k-points, bands at 4 k-points): 71 s on 4 vCPUs (Intel Xeon).", "Our DFT code, r²SCAN DFPT Γ-point phonons, permittivity and Born charges with their ground state (24 atoms, 75 k-points, 8×8×8 k-mesh for the density and further k-points of its own for the field's response): 21 min on 16 vCPUs (Intel Xeon).", "pydefect, finite-size charge corrections, 6 runs: 2 to 3 s each on 4 vCPUs (AMD EPYC), summing to 13 s.", "Its runs, timed or not, include those on the perfect crystal, and any on an element, but not those behind its hull of competing phases."]}}